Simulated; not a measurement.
{"material": "amorphous In₆₃Ga₂₉Sn₈ oxide", "nominal_atomic_percent": {"Ga": 11.42, "In": 24.8, "O": 60.63, "Sn": 3.15}, "how_its_cells_were_made": "The learned potential PET-MAD-S 1.6 cooled 6 melts of about 100 atoms (starting temperature 3400 to 3900 K) at 75 to 230 K/ps, with its pressure corrected to DFT's, to 45% of their starting temperature, and then to 300 K in a few ps. VASP, in r²SCAN+rVV10 without spin, then relaxed each glass's atoms and volume at 0 K. Springs kept the hot anions from pairing. So fast a quench leaves more disorder than a real glass has, and the composition may really crystallise or unmix.", "cells": 6, "density": {"method": "The volume that VASP's r²SCAN+rVV10 gave after the learned potential's quench.", "known_error": "It was 4% from the measured density (root mean square) in 45 oxide glasses and dense films.", "g_per_cm3": 6.44}, "thermal_conductivity": {"method": "Calculated by the harmonic theory of Allen and Feldman, in r²SCAN+rVV10 without spin, by our plane-wave PAW DFT code. That relaxed each cell's atoms again at its volume, to 0.003 eV/Å, and found its force constants by perturbation theory, at 500 eV and Γ. They were interpolated to 4×4×4 wavevectors, with the long-ranged forces of the Born charges. A mode's diffusivity sums its couplings to the others by the heat flux, and we gave that sum's delta function a Gaussian's standard deviation of 0.99 to 1.1 meV, which is four spacings of the lower half of the modes. The modes have Bose–Einstein statistics, and the structure is frozen at every temperature. Anharmonicity, the long free paths of sound waves, any electrons' heat and a film's interfaces are left out.", "known_error": "It usually reads low, and it failed its check on films. For about 55 bulk oxide glasses at room temperature, it gave a median 0.8 of the measured value, and 0.65 to 1.1 for eight in ten. About a quarter of those were measured as diffusivities, which we multiplied by our own heat capacities. For 19 oxide and nitride films the median was 0.8 too, but that range was 0.5 to 1.6, and it predicted the changes between one laboratory's films no better than assuming none. In–Zn and In–Ga–Zn oxides read 0.45 to 0.75, and no oxide of Hf or Zr could be checked. Other temperatures are nearly unchecked, and the cold values can be much lower still, as Si₃N₄'s was at 100 K.", "numerical_tests": "In tests on three to fourteen oxide cells each, other k-points, a higher cutoff or HSE06 moved the value at 300 K by under 2%. Twice the atoms moved Al₂O₃'s by 2%, and SiO₂'s by −1 ± 8%. VASP's force constants, with our own sum, agreed within 3% in two cells.", "at_300_k_w_per_m_k": 0.786, "its_standard_error_over_the_cells": 0.01, "by_cell_at_300_k_w_per_m_k": {"1": 0.803, "2": 0.814, "3": 0.798, "4": 0.734, "5": 0.791, "6": 0.778}, "thermal_diffusivity_at_300_k_mm2_per_s": 0.314, "by_temperature_w_per_m_k": {"100 K": 0.442, "150 K": 0.581, "200 K": 0.676, "250 K": 0.741, "300 K": 0.786, "400 K": 0.841, "500 K": 0.87, "600 K": 0.887}}, "minimum_thermal_conductivity": {"method": "Cahill and Pohl's formula, for comparison, with the speeds of sound from Voigt's averages of VASP's r²SCAN+rVV10 elastic constants. For those a learned potential proposed how the ions follow a strain.", "known_error": "For about 75 oxides and nitrides, the value at 300 K was a median 1.0 times the measured one, and 0.7 to 1.6 for eight in ten. Such cells' Young's moduli average about a fifth under the measured ones, so the speeds are probably a tenth low.", "longitudinal_and_transverse_speeds_km_per_s": [5.1, 2.57], "at_300_k_w_per_m_k": 0.93, "at_high_temperature_w_per_m_k": 1.0}, "thermodynamics": {"method": "Our harmonic sums over the same r²SCAN+rVV10 modes of our DFT code, at constant volume.", "known_error": "They weren't checked against measurements. They leave out anharmonicity, expansion, the glass transition and the configurational entropy.", "heat_capacity_j_per_g_k": {"100 K": 0.172, "150 K": 0.251, "200 K": 0.312, "250 K": 0.356, "300 K": 0.388, "400 K": 0.429, "500 K": 0.452, "600 K": 0.465}, "vibrational_entropy_at_300_k_j_per_k_and_mole_of_atoms": 21.3, "zero_point_energy_mev_per_atom": 63.8}, "vibrations": {"method": "Our sums over the same harmonic r²SCAN+rVV10 modes and Allen–Feldman diffusivities of our DFT code, with the cells pooled. A participation ratio is 1 where all atoms share a mode's energy equally.", "known_error": "They weren't checked against measurements. In four cells of various glasses, VASP's wavenumbers agreed within about 5 cm⁻¹ (root mean square). So small a cell describes the lowest band poorly, and overstates a localised mode's participation ratio.", "columns": ["per cent of the modes", "their mean diffusivity in mm²/s", "per cent of the conductivity at 300 K", "their mean participation ratio at Γ", "per cent of the infrared intensity at Γ, by the Born charges of every cell"], "by_wavenumber_per_cm": {"0 to 50": [1.8, 0.898, 6.5, 0.18, 0.1], "50 to 100": [8.9, 0.477, 17.3, 0.27, 1.2], "100 to 150": [11.5, 0.406, 18.6, 0.32, 2.4], "150 to 200": [9.9, 0.379, 14.5, 0.37, 4.7], "200 to 250": [8.9, 0.293, 9.7, 0.38, 5.7], "250 to 300": [7.5, 0.207, 5.5, 0.36, 7.2], "300 to 350": [6.6, 0.212, 4.7, 0.31, 10.0], "350 to 400": [6.0, 0.234, 4.5, 0.26, 12.0], "400 to 450": [6.3, 0.249, 4.6, 0.27, 16.4], "450 to 500": [6.4, 0.257, 4.4, 0.26, 13.3], "500 to 550": [6.4, 0.24, 3.8, 0.26, 8.1], "550 to 600": [5.6, 0.204, 2.6, 0.23, 6.4], "600 to 650": [5.0, 0.173, 1.8, 0.18, 5.1], "650 to 700": [4.5, 0.141, 1.2, 0.13, 3.8], "700 to 750": [3.3, 0.068, 0.4, 0.07, 2.2], "750 to 800": [1.1, 0.029, 0.0, 0.04, 0.9], "800 to 850": [0.3, 0.006, 0.0, 0.02, 0.2]}}, "dielectric_response": {"method": "Perturbation theory in r²SCAN+rVV10 by our DFT code, on a shifted 2×2×2 mesh, with the ions' part from the harmonic modes at Γ. One soft mode can dominate that part in a cell, so these are medians over every cell.", "known_error": "These weren't themselves checked against measurements. In 356 oxide cells both constants were a median 2% above those of a method in VASP, whose static constant erred by about 25% against measured oxides. That one was 1.6 to 1.8 times too high for five of nine films with much La or Zr, and only 0.4 to 0.6 of the four highest measured constants, those of Nb₂O₅, SrTa₂O₆, LaLuO₃ and a bismuth borate.", "electronic_dielectric_constant": 4.22, "static_dielectric_constant": 14.7, "mean_born_charges_e": {"Ga": 2.98, "In": 3.26, "O": -2.11, "Sn": 3.98}}, "notes_on_the_results": {"remarks": ["1 of the 6 melts showed Bragg peaks at first, and ended amorphous only when cooled again, faster."]}, "run_times": ["r²SCAN+rVV10 relaxation, perturbation theory with a field and Allen–Feldman sums in our DFT code, 6 runs (99 to 102 atoms): 552 to 715 s each on 16 vCPUs (AMD EPYC)."]}